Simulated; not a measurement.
{"formula": "NaIrH2Cl8", "space_group": "C2/m", "property": "band gap", "method": {"name": "HSE06, without phonons or spin–orbit coupling", "program": "dft", "known_error": "In our one test on a magnet of a 4d or 5d metal HSE06's gap was about 2 eV wider than the measured one, and in 44 magnetic insulators of 3d metals it missed by 0.7 eV on average."}, "notes": ["Whether the gap is direct is judged in the zone of the magnetic cell, which is twice as large as the crystal's primitive cell and folds its bands.", "Spin–orbit coupling, which is left out, may change this gap.", "The remaining notes are on the crystal's structure and ground state.", "The magnetic orders were compared without spin–orbit coupling, which is strong on Ir, and can change which is lowest.", "r²SCAN+rVV10 can choose the wrong magnetic order, or give one to a crystal that really has none."], "caution": "The crystal's structure or ground state is in some doubt; see the notes after the results.", "values": {"band_gap_eV": 1.27, "gap_type": "indirect, but nearly direct", "least_direct_gap_eV": 1.29, "band_gap_with_spin_orbit_eV": null}, "structure": {"cell": {"a": 9.58, "b": 7.202, "c": 7.679, "beta": 92.66}, "sites": [["Na", "2a", 0, 0, 0], ["Ir", "2c", 0, 0, 0.5], ["H", "4i", 0.2876, 0, 0.8125], ["Cl", "4i", 0.2375, 0, 0.5048], ["Cl", "4i", 0.2947, 0, 0.9818], ["Cl", "8j", 0.0051, 0.2293, 0.7122]], "relaxed_in": "r²SCAN+rVV10", "starting_structure": "a calculated one from the Alexandria database"}, "ground_state": {"method": "r²SCAN+rVV10", "program": "dft", "energy_above_hull_meV_per_atom": 18, "band_gap_eV": 0.25, "band_gap_with_spin_orbit_eV": 0.33, "magnetic_order": "antiferromagnetic"}, "notes_on_the_results": {"notes": ["HSE06 with spin–orbit coupling isn't set up here for magnets. The change that the coupling makes in r²SCAN+rVV10 would leave a gap of 1.35 eV, but what it does to this partly filled shell there needn't hold in HSE06.", "The remaining notes are on the crystal's structure and ground state.", "The crystal's relaxation began in space group P-1 with 12 atoms in the primitive cell, and ended within 0.03 Å of the higher symmetry of space group C2/m.", "By the formula's charges, its Ir has four 5d electrons, and in an octahedron spin–orbit coupling usually leaves such an ion with no moment (J = 0). So the real crystal may well have no moments on Ir, and no order of them. In our tests K₂OsBr₆ and Ba₂YIrO₆ kept their moments even with the coupling, though both are really non-magnetic (Warzanowski et al., doi:10.1103/PhysRevB.108.125120, 2023; and Hammerath et al., arXiv:1707.06027, 2017)."]}, "run_times": {"this_property": ["HSE06 single point with band energies (24 atoms, 18 k-points, bands at 7 k-points, spin-polarised): 35 s on 32 vCPUs (Intel Xeon)."]}}